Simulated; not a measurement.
{"formula": "LiSbF4", "space_group": "P2_13", "property": "elastic stiffness", "method": {"name": "r²SCAN, from the stresses under small strains with the atoms relaxed, at 0 K", "program": "dft", "known_error": "In our tests of r²SCAN on semiconductors and insulators without moments, the bulk modulus was typically 6% from the measured one (167 crystals), and the shear modulus 4%, mostly too high (57)."}, "notes": ["The values leave out spin–orbit coupling.", "The remaining notes are on the crystal's structure and ground state.", "The gap of a halide in r²SCAN is typically 25 to 35% too narrow, by our tests."], "caution": "Some of these results are doubtful; see the notes after them.", "values": {"bulk_modulus_GPa": null, "shear_modulus_GPa": null, "young_modulus_GPa": null, "poisson_ratio": null, "elastically_stable": null, "elastic_constants_GPa": null, "density_g_per_cm3": 4.24}, "structure": {"cell": {"a": 6.845}, "sites": [["Li", "4a", 0.0837, 0.0837, 0.0837], ["Sb", "4a", 0.3999, 0.3999, 0.3999], ["F", "4a", 0.928, 0.928, 0.928], ["F", "12b", 0.039, 0.6252, 0.1806]], "relaxed_in": "r²SCAN", "starting_structure": "a calculated one from the Materials Project"}, "ground_state": {"method": "r²SCAN", "program": "dft", "energy_above_hull_meV_per_atom": 0, "magnetic_order": "none"}, "notes_on_the_results": {"notes": ["The different strains' stresses disagree too much to give reliable elastic constants.", "A linear fit to the stresses all the same gives, in GPa, C₁₁ = 1.1, C₁₂ = 47.4, C₄₄ = 15.8 (atoms relaxed under strains of about 1%). By those the crystal would be mechanically unstable. These numbers may be far off, and don't count as results.", "The remaining notes are on the crystal's structure and ground state.", "Learned potentials relaxed some other structures of this formula and put them higher, and DFT didn't calculate them, so one may still be lower."]}, "run_times": {"this_property": ["r²SCAN relaxation in a fixed cell for the elastic constants, 2 runs (24 atoms, 54 k-points, 8 steps): 41 s each on 16 vCPUs (AMD EPYC)."]}}